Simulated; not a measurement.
{"material": "amorphous SiO₂/largely crystalline HfO₂ with an oxide layer of Sr", "family": "dipole layers between amorphous silica and largely crystalline hafnia", "design": {"dopant": "Sr", "codopant": null, "share": 50}, "added_cations_1e14_per_cm2": {"Sr": 7.26}, "method": "Learned potentials made this structure. NEP89 quenched the two films, and PET-MAD relaxed them, and then, with every mass set to 25 u, melted the middle of the stack at 5000 K, held it at 3200 K for 4.5 ps, cooled it to 1400 K in 9 ps and then to 100 K, and relaxed it. r²SCAN at 500 eV (PAW, Γ point, dipole correction) then relaxed it for up to 12 steps, towards 0.12 eV/Å. Atoms tagged 0 stayed where the potentials put them, and those tagged 2 moved as one body. The undoped stacks' and crystalline oxides' values were calculated beforehand in the DFT code, with the same PAW files. A threshold shift is the vacuum step of a blank, which is the same stack with a layer of HfO₂, less this stack's.", "check_against_measurements": "This method missed its check: for six elements, differences between mean shifts were 0.32 V off, where 0.25 was allowed and predicting no change gives 0.44. That supports a large change's direction, and not its size. The other quantities are unchecked. Measured with Sr alone, in other stacks: the most negative of five caps of unknown dose (Kirsch et al., Applied Physics Letters, 2008), whose shifts were 0.25 to 0.6 V in size (Sivasubramani et al., VLSI Symposium 2007).", "limits": "There is no silicon channel, gate metal or fixed charge, and the layer was put at the interface by hand. The potentials have no explicit long-range electrostatics. PET-MAD's energies favour large dipoles more than r²SCAN's do, so it probably exaggerates differences between layers. The slab's free faces can set its gap. The melt's height is fixed by an assumed volume for each oxide, which the added thickness mostly repeats.", "note": "This is one small glass. Its step scatters from glass to glass by 0.6 to 1.2 V, depending on the layer, so only the mean of many is a prediction. A state's shares are as the DFT code divides it among the atoms, and another division would give other shares.", "zero_of_the_shifts": "The blank only adds HfO₂ to HfO₂, which should shift nothing, yet its vacuum step lies 0.26 ± 0.05 V from that of the stack with no layer, for an unknown cause. So the zero of these shifts is unsure by about that much, and those from the blank were mostly more negative than the measured ones.", "threshold_shift_of_all_cells_V": {"mean": -1.185, "standard_error": 0.085, "cells": 127, "mean_from_the_stack_with_no_layer": -0.909}, "r2SCAN": {"vacuum_step_hafnia_less_silica_eV": 0.486, "slab_gap_eV": 3.618, "highest_filled_state_shares": {"O": 0.94, "Si": 0.0, "Hf": 0.04, "Sr": 0.01}, "lowest_empty_state_shares": {"O": 0.74, "Si": 0.21, "Hf": 0.0, "Sr": 0.05}, "threshold_shift_V": -1.781, "largest_force_left_eV_per_angstrom": 0.11, "dopants": {"Sr": {"effective_coordination_number": 5.73, "oxygen_bond_angstrom": 2.545, "share_of_its_oxygens_on_Si": 0.61, "share_of_its_oxygens_on_Hf": 0.55}}, "Si_O_Si_bridges": 42, "oxygens_on_one_Si": 12, "O_O_bonds": 0}, "structure_from_the_learned_potentials": {"cell_angstrom": [10.5, 10.5, 29.0], "elements": "O O Si O O O O Si O O O Si O O O Si O Si Si O O O O O O O Si O Si Si O O O Si O O Si O Si O Si O O O O Si O O Si O Si O O O O Si O O Si O O Si Si O O Si Si O Si Si O O O O Hf O O O O O O O O O Hf Hf O Hf Hf O O Hf O Hf O O O Hf O Hf Hf O O O O O O Hf Hf O O O Hf Hf O O Hf O Hf O O Hf O O O Hf O O O O Hf Hf O Hf O O O Hf O O O O Hf Hf Sr Sr O O O O O Sr Sr O Sr O Sr Sr O Sr", "tags": "1000100110000110010010110010011010101111100110011111001110000100111100112212111222122212111221121121212122212211121212112222122111122211211121211111111111111111", "positions_angstrom": [[6.476, 9.136, 9.946], [10.329, 9.98, 5.518], [3.38, 1.358, 6.221], [6.757, 5.049, 8.415], [0.882, 9.415, 9.892], [6.169, 8.656, 5.718], [4.841, 9.188, 7.9], [1.32, 7.35, 15.801], [3.055, 4.912, 11.871], [3.032, 5.545, 5.293], [8.821, 7.913, 5.594], [7.364, 7.682, 6.261], [7.902, 3.769, 6.446], [8.993, 6.582, 12.712], [3.424, 1.631, 10.574], [0.332, 0.782, 6.337], [10.494, 8.426, 7.626], [4.275, 2.036, 9.196], [10.331, 9.633, 8.716], [9.469, 2.91, 8.442], [9.148, 4.67, 10.704], [4.723, 3.605, 9.042], [5.178, 5.867, 10.479], [5.544, 0.955, 9.324], [10.488, 4.592, 6.738], [1.016, 7.548, 5.327], [10.113, 3.686, 9.787], [3.54, 8.05, 5.956], [9.413, 3.357, 6.882], [4.367, 5.819, 11.945], [8.899, 2.116, 12.94], [0.295, 0.471, 7.94], [10.206, 0.399, 11.792], [10.304, 8.426, 5.996], [5.37, 4.961, 12.988], [1.853, 0.997, 5.901], [0.704, 9.728, 11.461], [8.503, 7.556, 10.4], [3.545, 0.135, 11.389], [7.891, 4.464, 13.14], [10.357, 1.949, 12.331], [9.912, 2.078, 6.014], [6.963, 6.157, 5.958], [6.55, 3.727, 10.911], [0.812, 4.638, 9.211], [3.625, 4.202, 6.059], [1.872, 6.428, 7.459], [0.915, 5.904, 15.082], [7.803, 8.482, 9.292], [3.923, 9.573, 10.236], [5.841, 4.605, 9.704], [0.169, 2.623, 10.846], [3.558, 1.579, 7.828], [3.666, 2.724, 5.37], [6.123, 2.467, 13.225], [5.188, 9.836, 9.293], [2.162, 10.079, 12.043], [4.324, 0.111, 5.754], [2.386, 6.914, 5.975], [5.187, 4.408, 6.427], [7.48, 7.823, 7.861], [8.858, 8.007, 11.966], [4.714, 9.126, 6.299], [2.556, 3.998, 7.283], [4.075, 7.217, 12.656], [9.172, 5.016, 12.306], [6.507, 3.858, 12.575], [8.785, 9.784, 9.152], [6.7, 4.818, 6.804], [1.29, 4.928, 7.694], [0.07, 4.604, 12.948], [7.907, 9.088, 12.558], [6.414, 5.638, 23.643], [1.164, 8.392, 21.882], [0.855, 3.886, 14.739], [1.156, 5.664, 21.691], [0.951, 4.51, 17.944], [2.561, 7.213, 16.867], [10.146, 6.957, 19.434], [4.668, 8.394, 21.87], [4.666, 0.419, 21.685], [6.414, 0.388, 23.638], [10.372, 7.739, 16.5], [2.911, 5.639, 23.636], [9.916, 9.512, 22.18], [8.162, 1.675, 23.275], [2.89, 4.437, 20.066], [8.163, 6.924, 23.272], [1.167, 0.602, 19.471], [2.929, 1.591, 19.539], [0.865, 1.691, 17.758], [4.664, 1.676, 23.269], [4.662, 3.142, 21.88], [4.77, 0.754, 19.45], [8.377, 4.598, 18.069], [9.914, 8.076, 23.707], [7.905, 7.29, 18.257], [8.089, 0.711, 19.498], [6.412, 8.079, 23.694], [4.478, 5.707, 19.607], [4.664, 6.929, 23.264], [8.156, 9.833, 17.842], [6.412, 2.829, 23.704], [9.871, 1.761, 19.757], [1.16, 3.14, 21.879], [9.911, 5.635, 23.643], [8.17, 8.389, 21.882], [9.762, 8.588, 18.284], [9.909, 4.258, 22.172], [9.91, 2.827, 23.7], [5.027, 7.426, 18.753], [9.914, 4.448, 20.072], [8.355, 5.809, 19.595], [2.91, 4.26, 22.172], [9.808, 9.734, 19.993], [2.917, 8.078, 23.693], [3.087, 8.5, 18.45], [9.917, 0.386, 23.651], [9.948, 3.08, 18.153], [2.708, 6.91, 19.614], [2.911, 2.828, 23.699], [2.917, 9.511, 22.168], [8.169, 0.413, 21.694], [4.665, 5.664, 21.687], [4.7, 4.66, 17.958], [1.162, 1.675, 23.271], [2.918, 0.387, 23.636], [4.569, 9.816, 17.847], [2.773, 3.728, 15.157], [6.484, 1.936, 19.842], [6.434, 3.392, 18.097], [6.414, 4.26, 22.174], [8.16, 3.135, 21.88], [1.161, 6.926, 23.271], [9.86, 3.459, 15.93], [6.622, 4.08, 16.153], [8.161, 5.663, 21.69], [1.186, 5.568, 19.581], [6.445, 4.834, 19.918], [2.987, 9.671, 20.08], [1.159, 0.417, 21.69], [6.423, 9.801, 19.88], [6.42, 9.511, 22.169], [6.349, 8.646, 17.821], [4.703, 5.572, 15.763], [3.557, 2.792, 13.054], [1.072, 2.227, 13.375], [1.926, 8.256, 14.609], [1.207, 9.414, 18.201], [10.493, 8.391, 12.024], [5.088, 1.945, 17.777], [4.287, 8.909, 14.329], [2.907, 2.997, 17.592], [8.111, 2.056, 17.79], [7.859, 2.248, 15.206], [5.93, 7.91, 16.032], [8.538, 5.848, 16.026], [1.583, 6.678, 12.76], [4.573, 0.282, 12.585], [7.205, 0.682, 11.779]]}, "structure_after_r2SCAN": {"cell_angstrom": [10.5, 10.5, 29.0], "elements": "O O Si O O O O Si O O O Si O O O Si O Si Si O O O O O O O Si O Si Si O O O Si O O Si O Si O Si O O O O Si O O Si O Si O O O O Si O O Si O O Si Si O O Si Si O Si Si O O O O Hf O O O O O O O O O Hf Hf O Hf Hf O O Hf O Hf O O O Hf O Hf Hf O O O O O O Hf Hf O O O Hf Hf O O Hf O Hf O O Hf O O O Hf O O O O Hf Hf O Hf O O O Hf O O O O Hf Hf Sr Sr O O O O O Sr Sr O Sr O Sr Sr O Sr", "tags": "1000100110000110010010110010011010101111100110011111001110000100111100112212111222122212111221121121212122212211121212112222122111122211211121211111111111111111", "positions_angstrom": [[6.471, 9.127, 9.942], [10.329, 9.98, 5.518], [3.38, 1.358, 6.221], [6.757, 5.049, 8.415], [0.904, 9.418, 9.867], [6.169, 8.656, 5.718], [4.841, 9.188, 7.9], [1.32, 7.4, 15.432], [3.094, 4.815, 11.735], [3.032, 5.545, 5.293], [8.821, 7.913, 5.594], [7.364, 7.682, 6.261], [7.902, 3.769, 6.446], [9.024, 6.527, 12.673], [3.424, 1.6, 10.551], [0.332, 0.782, 6.337], [10.494, 8.426, 7.626], [4.278, 2.035, 9.198], [10.331, 9.633, 8.716], [9.469, 2.91, 8.442], [9.13, 4.626, 10.659], [4.723, 3.605, 9.042], [5.228, 5.862, 10.478], [5.546, 0.947, 9.31], [10.488, 4.592, 6.738], [1.016, 7.548, 5.327], [10.13, 3.671, 9.772], [3.54, 8.05, 5.956], [9.413, 3.357, 6.882], [4.38, 5.741, 11.917], [8.875, 2.18, 12.722], [0.295, 0.471, 7.94], [10.196, 0.38, 11.767], [10.304, 8.426, 5.996], [5.351, 4.841, 12.943], [1.853, 0.997, 5.901], [0.696, 9.709, 11.446], [8.468, 7.491, 10.374], [3.538, 0.101, 11.37], [7.861, 4.472, 13.112], [10.373, 1.95, 12.246], [9.912, 2.078, 6.014], [6.963, 6.157, 5.958], [6.572, 3.684, 10.871], [0.81, 4.659, 9.205], [3.625, 4.202, 6.059], [1.872, 6.428, 7.459], [1.074, 5.892, 14.803], [7.796, 8.461, 9.3], [3.91, 9.545, 10.21], [5.856, 4.59, 9.703], [0.25, 2.586, 10.76], [3.558, 1.579, 7.828], [3.666, 2.724, 5.37], [6.155, 2.367, 13.136], [5.185, 9.83, 9.295], [2.15, 10.077, 12.006], [4.324, 0.111, 5.754], [2.386, 6.914, 5.975], [5.187, 4.408, 6.427], [7.48, 7.823, 7.861], [8.852, 7.951, 11.935], [4.714, 9.126, 6.299], [2.556, 3.998, 7.283], [4.054, 7.1, 12.681], [9.161, 4.953, 12.267], [6.524, 3.777, 12.535], [8.787, 9.76, 9.167], [6.7, 4.818, 6.804], [1.29, 4.928, 7.694], [0.071, 4.52, 12.842], [7.916, 9.04, 12.533], [6.448, 5.547, 23.322], [1.198, 8.301, 21.561], [0.897, 3.88, 14.659], [1.19, 5.573, 21.37], [0.98, 4.47, 17.577], [2.714, 7.407, 16.329], [10.178, 6.869, 19.116], [4.702, 8.302, 21.55], [4.7, 0.327, 21.365], [6.448, 0.296, 23.317], [10.399, 7.663, 16.21], [2.945, 5.548, 23.316], [9.95, 9.42, 21.859], [8.196, 1.584, 22.954], [2.92, 4.367, 19.74], [8.197, 6.832, 22.952], [1.184, 0.53, 19.163], [2.959, 1.486, 19.265], [0.898, 1.652, 17.472], [4.698, 1.585, 22.948], [4.696, 3.051, 21.559], [4.806, 0.665, 19.148], [8.384, 4.549, 17.761], [9.948, 7.985, 23.386], [7.934, 7.236, 17.988], [8.123, 0.639, 19.205], [6.446, 7.988, 23.373], [4.502, 5.66, 19.301], [4.698, 6.837, 22.943], [8.2, 9.769, 17.524], [6.446, 2.738, 23.383], [9.898, 1.683, 19.469], [1.194, 3.048, 21.558], [9.945, 5.543, 23.322], [8.204, 8.297, 21.561], [9.794, 8.509, 17.99], [9.943, 4.167, 21.852], [9.944, 2.736, 23.379], [5.055, 7.389, 18.473], [9.945, 4.352, 19.737], [8.389, 5.735, 19.291], [2.944, 4.169, 21.852], [9.84, 9.652, 19.68], [2.951, 7.987, 23.373], [3.132, 8.467, 18.104], [9.951, 0.295, 23.331], [9.957, 3.03, 17.879], [2.7, 6.802, 19.114], [2.945, 2.737, 23.379], [2.951, 9.42, 21.848], [8.203, 0.322, 21.374], [4.699, 5.572, 21.366], [4.734, 4.617, 17.664], [1.196, 1.584, 22.951], [2.952, 0.296, 23.315], [4.62, 9.754, 17.465], [2.824, 3.664, 15.018], [6.504, 1.854, 19.555], [6.445, 3.34, 17.835], [6.448, 4.169, 21.853], [8.194, 3.044, 21.559], [1.195, 6.834, 22.95], [9.819, 3.418, 15.701], [6.625, 3.981, 15.882], [8.195, 5.572, 21.37], [1.206, 5.473, 19.26], [6.47, 4.752, 19.606], [3.054, 9.569, 19.75], [1.193, 0.326, 21.37], [6.45, 9.715, 19.552], [6.454, 9.42, 21.848], [6.4, 8.58, 17.539], [4.689, 5.512, 15.48], [3.58, 2.707, 13.003], [1.067, 2.193, 13.312], [1.712, 8.336, 14.189], [1.233, 9.356, 17.89], [10.464, 8.355, 11.909], [5.117, 1.876, 17.483], [4.122, 8.87, 14.369], [2.954, 2.952, 17.403], [8.139, 1.995, 17.536], [7.892, 2.112, 15.061], [6.037, 7.769, 15.768], [8.367, 5.834, 15.718], [1.566, 6.58, 12.479], [4.575, 0.226, 12.552], [7.218, 0.623, 11.719]]}, "run_times": ["melt and quench of 2 cells with the learned potential PET-MAD, 64 runs (160 atoms): 2,060 to 5,392 s each on 4 vCPUs (AMD EPYC, Intel Xeon).", "r²SCAN relaxation, 127 runs (160 atoms): 83 to 706 s each on 16 vCPUs (AMD EPYC, Intel Xeon).", "HSE06 single point, 4 runs (160 atoms): 406 to 810 s each on 16 vCPUs (AMD EPYC, Intel Xeon)."]}